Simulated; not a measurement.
{"material": "Cu(111) on Y₂Si₂O₇(110) (thortveitite structure)", "family": "metal films on oxides and halides", "design": {"metal": "Cu(111)", "substrate": "Y2Si2O7(110)"}, "interface": "Cu(111) on Y₂Si₂O₇(110) (thortveitite structure)", "metal_structure": "fcc", "model": "A clean film on a clean face, at 0 K. It is strained to a common cell with at least six of its atoms to a layer, and never to a smaller one or a multiple of that, even where the two lattices match, so it usually meets the face at many different sites. The work of adhesion is the work to part them, or twice the metal's surface energy if that is less. The contact angle follows from it by the Young–Dupré equation.", "method": "r²SCAN+rVV10 with PAW at 450 eV, in the DFT code. The learned potential PET-MAD searched for the face's reconstruction and the film's placing, and DFT relaxed the lowest that it found, with the ceramic's lower half held and the film's outer layers rigid. There is no dipole correction. Each material's crystal and surface energy, and an insulator's band edges, were calculated once beforehand, and aren't among this design's timed runs.", "check_against_measurements": {"summary": "The work of adhesion was compared with published wetting, mostly read at second hand (Harding 1970, Ogino 1973, Li 1992, Gladkikh 2015, and others). Nearly all is of liquid drops, whose works were divided by 0.78, the median ratio of the liquids' measured tensions to the calculated surface energies. On 46 pairs, changes were 0.73 J/m² off, against 0.84 for predicting none, but changes of substrate alone were no better than predicting none, and Fe, Co and Ni on silica came out about 1 J/m² too low. So the least change is supported only for a change of metal. A single contact angle, fitted to all pairs, does better, at 0.60. Pairs that reacted in the laboratory were left out, though some are allowed here, such as Ti on MgO. The angle was not scored, and the height and the barrier are unchecked. Three pairs that were found later, on Y₂O₃ and BaTiO₃, were missed by 0.4 to 0.6 J/m², and leave those figures nearly as they are. Only 16 of the listed crystals were compared, so the rest are unchecked, as are films of Sb, Bi and compounds.", "properties": {"work of adhesion": {"bar": "missed, with an error in a change of 0.73 J/m² where at most 0.45 was allowed, and 73% of signs right where 80% were needed", "least_change_taken_as_resolved": "0.8 J/m²"}}, "failed": {"a work of adhesion's change between two substrates": "an error in a change of 0.68 J/m², against a bar of 0.45 and 0.60 for predicting no change"}}, "known_limit": "The work to part is the strained film's, while the metal's surface energy is the unstrained one. The contact angle, the cap on the work of adhesion and any interface energy therefore mix the two, and may be biased where the strain changes the film's area by over 5%, as it does in this cell. The size of that bias wasn't calculated.", "work_of_adhesion_J_per_m2": 0.87, "work_to_part_J_per_m2": 0.87, "work_to_part_before_sides_relax_J_per_m2": 1.03, "work_to_part_by_PET_MAD_J_per_m2": 0.71, "given_back_as_sides_relax_J_per_m2": {"film": 0.08, "ceramic": 0.08}, "contact_angle_degrees": 122, "metal_surface_energy_J_per_m2": 1.85, "ceramic_surface_energy_mean_of_both_faces_J_per_m2": 1.31, "first_layer_above_highest_ceramic_atom_angstrom": 2.1, "first_layer_to_nearest_ceramic_atom": {"Cu–O": {"least_angstrom": 2.09, "mean_angstrom": 2.74, "film_atoms": 9, "film_atoms_near_the_least": 3, "near_means_within_angstrom": 0.35}, "Cu–Y": {"least_angstrom": 2.9, "mean_angstrom": 3.32, "film_atoms": 9, "film_atoms_near_the_least": 5, "near_means_within_angstrom": 0.35}, "Cu–Si": {"least_angstrom": 3.13, "mean_angstrom": 3.8, "film_atoms": 9, "film_atoms_near_the_least": 3, "near_means_within_angstrom": 0.35}}, "in_the_top_angstrom_of_a_cell_of_the_bare_face": "2 O, 1 Y and 1 Si", "area_angstrom2": 52.9, "film_principal_strains": [0.0397, 0.0291], "angle_as_laid_between_film_shortest_in_plane_bond_and_face_shortest_repeat_degrees": 13.8, "k_mesh": [4, 3, 1], "electron_barrier_with_HSE06_edges_eV": 2.54, "ceramic_HSE06_gap_on_its_mesh_eV": 6.62, "barrier_range_over_the_middle_atoms_eV": 0.38, "barrier_definition": "The bulk's HSE06 conduction edge, lined up on the electrostatic potential at the slab's middle atoms, less the slab's r²SCAN+rVV10 Fermi level. The range is the span of those atoms' line-ups. That span is between single sites of a thin, relaxed slab, and isn't the mean's error. In 173 test designs the innermost atoms alone moved the mean by at most about 0.25 eV.", "bulk_HSE06_and_r2SCAN_edges_seconds_on_16_CPUs": 20, "crystals": ["Y₂Si₂O₇ is indexed in C2/m, with a = 6.875 Å, b = 8.963 Å, c = 4.717 Å, β = 101.7°, as DFT relaxed it. It started from the Crystallography Open Database's entry 2013549, which PET-MAD relaxed first."], "structure_relaxed_by_PET_MAD": {"cell_angstrom": [[4.018, 5.605, 0.0], [-5.416, 5.605, 0.0], [0.0, 0.0, 28.878]], "elements": ["O", "O", "O", "O", "Y", "Y", "Si", "Si", "O", "O", "O", "O", "O", "O", "Si", "Si", "Y", "Y", "O", "O", "O", "O", "O", "O", "O", "O", "Y", "Y", "Si", "Si", "O", "O", "O", "O", "O", "O", "Si", "Si", "Y", "Y", "O", "O", "O", "O", "Cu", "Cu", "Cu", "Cu", "Cu", "Cu", "Cu", "Cu", "Cu", "Cu", "Cu", "Cu", "Cu", "Cu", "Cu", "Cu", "Cu", "Cu", "Cu", "Cu", "Cu", "Cu", "Cu", "Cu", "Cu", "Cu", "Cu", "Cu", "Cu", "Cu", "Cu", "Cu", "Cu", "Cu", "Cu", "Cu"], "positions_angstrom": [[1.794, 3.027, 5.726], [-2.923, 3.027, 5.726], [-0.432, 6.335, 5.5], [0.268, 0.73, 5.5], [2.766, 4.925, 6.073], [-1.95, 4.925, 6.073], [1.117, 1.747, 6.428], [0.417, 7.352, 6.428], [-3.179, 6.352, 7.148], [1.538, 6.352, 7.148], [0.198, 2.3, 7.691], [-0.501, 7.905, 7.691], [-1.996, 10.116, 8.093], [-1.296, 4.511, 8.093], [-1.126, 8.92, 8.805], [-0.427, 3.315, 8.805], [-2.785, 5.908, 9.303], [1.932, 5.908, 9.303], [0.745, 4.018, 9.692], [0.046, 9.622, 9.692], [-2.075, 7.97, 9.723], [-1.376, 2.366, 9.723], [-4.214, 6.634, 10.893], [0.522, 6.619, 10.897], [3.074, 5.012, 11.084], [-1.663, 5.041, 11.085], [1.891, 3.11, 11.369], [-2.823, 3.107, 11.372], [-5.124, 5.706, 11.874], [-0.42, 5.721, 11.873], [0.415, 4.536, 12.634], [-4.217, 4.579, 12.64], [-0.971, 6.847, 12.937], [-0.297, 1.174, 12.963], [-3.062, 8.307, 13.542], [-2.357, 2.679, 13.539], [-1.858, 7.404, 14.194], [-1.27, 1.635, 14.195], [1.08, 4.076, 14.681], [-3.445, 4.218, 14.681], [-0.425, 2.555, 15.229], [-1.018, 8.419, 15.135], [-2.399, 6.127, 15.022], [2.115, 5.947, 14.913], [-2.098, 6.426, 17.166], [1.252, 9.612, 17.47], [0.549, 7.169, 17.318], [-3.788, 8.426, 17.41], [-0.555, 11.457, 17.372], [-1.294, 8.989, 17.163], [-5.616, 10.326, 17.419], [-2.282, 13.47, 17.222], [-3.094, 10.939, 17.213], [-0.95, 7.552, 19.242], [-1.656, 5.112, 19.346], [1.664, 8.15, 19.323], [-2.683, 9.477, 19.278], [-3.431, 6.926, 19.308], [-0.225, 10.019, 19.337], [-4.49, 11.314, 19.325], [-5.273, 8.8, 19.341], [-1.987, 11.962, 19.28], [0.186, 8.599, 21.322], [-0.551, 6.108, 21.322], [-1.288, 3.617, 21.322], [-1.619, 10.467, 21.322], [-2.356, 7.976, 21.322], [-3.094, 5.486, 21.322], [-3.424, 12.336, 21.322], [-4.162, 9.845, 21.322], [-4.899, 7.354, 21.322], [-2.0, 6.523, 23.378], [1.28, 9.637, 23.378], [0.542, 7.146, 23.378], [-3.806, 8.392, 23.378], [-0.526, 11.505, 23.378], [-1.263, 9.014, 23.378], [-5.611, 10.26, 23.378], [-2.331, 13.374, 23.378], [-3.068, 10.882, 23.378]]}, "structure_relaxed_by_DFT": {"cell_angstrom": [[4.018, 5.605, 0.0], [-5.416, 5.605, 0.0], [0.0, 0.0, 28.878]], "elements": ["O", "O", "O", "O", "Y", "Y", "Si", "Si", "O", "O", "O", "O", "O", "O", "Si", "Si", "Y", "Y", "O", "O", "O", "O", "O", "O", "O", "O", "Y", "Y", "Si", "Si", "O", "O", "O", "O", "O", "O", "Si", "Si", "Y", "Y", "O", "O", "O", "O", "Cu", "Cu", "Cu", "Cu", "Cu", "Cu", "Cu", "Cu", "Cu", "Cu", "Cu", "Cu", "Cu", "Cu", "Cu", "Cu", "Cu", "Cu", "Cu", "Cu", "Cu", "Cu", "Cu", "Cu", "Cu", "Cu", "Cu", "Cu", "Cu", "Cu", "Cu", "Cu", "Cu", "Cu", "Cu", "Cu"], "positions_angstrom": [[1.794, 3.027, 5.726], [-2.923, 3.027, 5.726], [-0.432, 6.335, 5.5], [0.268, 0.73, 5.5], [2.766, 4.925, 6.073], [-1.95, 4.925, 6.073], [1.117, 1.747, 6.428], [0.417, 7.352, 6.428], [-3.179, 6.352, 7.148], [1.538, 6.352, 7.148], [0.198, 2.3, 7.691], [-0.501, 7.905, 7.691], [-1.996, 10.116, 8.093], [-1.296, 4.511, 8.093], [-1.126, 8.92, 8.805], [-0.427, 3.315, 8.805], [-2.785, 5.908, 9.303], [1.932, 5.908, 9.303], [0.745, 4.018, 9.692], [0.046, 9.622, 9.692], [-2.075, 7.97, 9.723], [-1.376, 2.366, 9.723], [-4.229, 6.638, 10.84], [0.52, 6.623, 10.865], [3.059, 5.013, 11.066], [-1.675, 5.053, 11.076], [1.88, 3.104, 11.369], [-2.828, 3.108, 11.376], [-5.142, 5.73, 11.839], [-0.424, 5.735, 11.852], [0.402, 4.544, 12.608], [-4.241, 4.608, 12.612], [-0.954, 6.903, 12.887], [-0.31, 1.254, 12.877], [-3.07, 8.304, 13.527], [-2.347, 2.741, 13.538], [-1.849, 7.413, 14.165], [-1.26, 1.667, 14.151], [1.08, 4.093, 14.661], [-3.479, 4.259, 14.657], [-0.38, 2.524, 15.207], [-1.018, 8.429, 15.11], [-2.359, 6.117, 14.976], [2.112, 5.96, 14.805], [-2.071, 6.417, 17.175], [1.26, 9.594, 17.451], [0.564, 7.13, 17.328], [-3.785, 8.406, 17.407], [-0.54, 11.442, 17.365], [-1.286, 8.976, 17.163], [-5.603, 10.3, 17.414], [-2.288, 13.434, 17.211], [-3.084, 10.894, 17.258], [-0.947, 7.533, 19.232], [-1.655, 5.088, 19.326], [1.665, 8.138, 19.306], [-2.681, 9.442, 19.282], [-3.435, 6.91, 19.295], [-0.219, 9.999, 19.315], [-4.496, 11.295, 19.321], [-5.274, 8.783, 19.327], [-1.984, 11.942, 19.266], [0.189, 8.589, 21.297], [-0.548, 6.098, 21.297], [-1.286, 3.607, 21.297], [-1.616, 10.457, 21.297], [-2.354, 7.966, 21.297], [-3.091, 5.476, 21.297], [-3.422, 12.326, 21.297], [-4.159, 9.835, 21.297], [-4.896, 7.344, 21.297], [-1.998, 6.513, 23.353], [1.283, 9.627, 23.353], [0.545, 7.136, 23.353], [-3.803, 8.382, 23.353], [-0.523, 11.495, 23.353], [-1.26, 9.004, 23.353], [-5.608, 10.25, 23.353], [-2.328, 13.364, 23.353], [-3.066, 10.872, 23.353]]}, "run_times": ["search of a film's placings with PET-MAD (80 atoms): 88 s on 16 vCPUs (AMD EPYC).", "r²SCAN+rVV10 relaxation of a slab, 5 runs (36 to 80 atoms): 45 to 298 s each on 16 vCPUs (AMD EPYC, Intel Xeon).", "r²SCAN+rVV10 levels of a slab (80 atoms): 54 s on 16 vCPUs (AMD EPYC)."]}